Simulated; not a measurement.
{"formula": "MgHf4Ru5", "space_group": "P4/mmm", "property": "plasma frequency and Fermi velocity", "method": {"name": "r²SCAN", "program": "The DFT code and BoltzTraP2 26.3.1", "known_error": "In our tests on 28 metals, its plasma frequencies missed the measured ones by 13% in the median and were mostly too high, most of all in the magnets Fe and FeSn, at 1.7 and 2.6 times the measured."}, "notes": ["BoltzTraP2 interpolated the bands from 1965 irreducible k-points. The sums over the Fermi surface are at 300 K, without spin–orbit coupling. The plasma frequency is Drude's, unscreened. All electrons are taken to have one mean free path λ, which isn't calculated. Correlations that make electrons heavier are left out."], "values": {"plasma_frequency_eV": 4.82, "rms_fermi_velocity_1e5_m_per_s": 6.11, "resistivity_times_mean_free_path_1e-16_ohm_m2": 13.9, "lowest_plasma_frequency_eV": 4.81, "highest_plasma_frequency_eV": 4.83, "resistivity_times_mean_free_path_along_best_axis_1e-16_ohm_m2": 12.7, "resistivity_times_mean_free_path_along_worst_axis_1e-16_ohm_m2": 14.6}, "structure": {"cell": {"a": 3.22, "c": 15.94}, "sites": [["Mg", "1a", 0, 0, 0], ["Hf", "2g", 0, 0, 0.1923], ["Hf", "2g", 0, 0, 0.3975], ["Ru", "1d", 0.5, 0.5, 0.5], ["Ru", "2h", 0.5, 0.5, 0.1006], ["Ru", "2h", 0.5, 0.5, 0.2995]], "relaxed_in": "r²SCAN", "starting_structure": "a calculated one from the Alexandria database"}, "ground_state": {"method": "r²SCAN", "program": "dft", "energy_above_hull_meV_per_atom": 27, "magnetic_order": "none"}, "notes_on_the_results": {"notes": ["The plasma frequency is 4.81 eV in the ab plane and 4.83 along c, with a root mean square of 4.82. On their own k-mesh, these sums have 0.39 states per eV and atom at the Fermi level.", "The resistivity times λ is 14.6 × 10⁻¹⁶ Ω m² in the ab plane and 12.7 along c, with a harmonic mean of 13.9."]}, "run_times": {"this_property": ["r²SCAN single point with band energies (10 atoms, 288 k-points, bands at 56 k-points): 23 s on 4 vCPUs (AMD EPYC).", "r²SCAN single point with band energies, 9 runs (10 atoms, 288 k-points): from 9 s (bands at 132 k-points) to 35 s (bands at 983 k-points) on 16 vCPUs, summing to 3.3 min.", "BoltzTraP2, band interpolation and Boltzmann transport, 5 runs (10 atoms, 10 bands): from 8 s (56 irreducible k-points) to 30 s (1,965 irreducible k-points) on 4 vCPUs (Intel Xeon), summing to 69 s.", "Together these used 59 vCPU-minutes."]}}